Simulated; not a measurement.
{"series": "Loss of OMe from Hf(OMe)ₙCl₄₋ₙ as a radical, in the gas", "what_changes": "the number of OMe ligands, n", "about": "These values are gathered from the members' own records, and the series may have further members that aren't given here. A pair of members is compared in the methods that have both. The methods disagree on it if two put it in opposite orders, each by more than any stated margin, and it's otherwise too close to tell if one is within that margin. Signs are counted likewise. A percentage is null where the mean size is within the margin. Agreement between methods doesn't show that they're right.", "quantities": [{"quantity": "the reaction's enthalpy at 298 K, in kJ/mol", "methods_and_checks": ["Single points, in Gaussian bases, on PBE0-D3(BJ) structures, with shared vibrational and spin–orbit terms. CCSD(T) is in a triple-zeta basis, with MP2's correction to quadruple zeta. A member may never have been made. The check that follows covers only the members that are marked as within it. On 30 measured transition metals' bond enthalpies (nearly all to F, Cl or methyl, and none of them to Zr or Hf), ωB97M-V is off by a mean of 18 kJ/mol (4.8%), and passes the marks that were set beforehand."], "members": [{"member": "HfCl3(OMe)", "ωB97M-V": 506.0, "PBE0-D3(BJ)": 491.0, "r²SCAN-D4": 491.0, "ωB97M(2)": 515.4, "CCSD(T)": 525.0}, {"member": "HfCl(OMe)3", "ωB97M-V": 490.7, "PBE0-D3(BJ)": 472.0, "r²SCAN-D4": 469.7, "ωB97M(2)": 495.1, "CCSD(T)": 505.9}, {"member": "Hf(OMe)4", "ωB97M-V": 482.4, "PBE0-D3(BJ)": 461.8, "r²SCAN-D4": 458.7, "ωB97M(2)": 484.6, "CCSD(T)": 495.5}], "agreement": {"margin": 4.0, "all methods": {"on_each_member's_sign": {"agree": 3, "disagree": 0}, "on_each_pair's_order": {"agree": 3, "disagree": 0}}, "PBE0-D3(BJ) against ωB97M-V": {"on_each_member's_sign": {"agree": 3, "disagree": 0}, "on_each_pair's_order": {"agree": 3, "disagree": 0}, "mean_difference": -18.1, "mean_absolute_difference_as_percent_of_the_mean_size": 3.7, "mean_absolute_difference_in_changes_between_members_as_percent_of_their_mean_size": 23.7}, "r²SCAN-D4 against ωB97M-V": {"on_each_member's_sign": {"agree": 3, "disagree": 0}, "on_each_pair's_order": {"agree": 3, "disagree": 0}, "mean_difference": -19.9, "mean_absolute_difference_as_percent_of_the_mean_size": 4.0, "mean_absolute_difference_in_changes_between_members_as_percent_of_their_mean_size": 36.9}, "ωB97M(2) against ωB97M-V": {"on_each_member's_sign": {"agree": 3, "disagree": 0}, "on_each_pair's_order": {"agree": 3, "disagree": 0}, "mean_difference": 5.33, "mean_absolute_difference_as_percent_of_the_mean_size": 1.1, "mean_absolute_difference_in_changes_between_members_as_percent_of_their_mean_size": 30.5}, "CCSD(T) against ωB97M-V": {"on_each_member's_sign": {"agree": 3, "disagree": 0}, "on_each_pair's_order": {"agree": 3, "disagree": 0}, "mean_difference": 15.8, "mean_absolute_difference_as_percent_of_the_mean_size": 3.2, "mean_absolute_difference_in_changes_between_members_as_percent_of_their_mean_size": 25.0}}}, {"quantity": "the length of the bond that breaks, in Å", "methods_and_checks": ["Relaxed in PBE0-D3(BJ), in the DFT code. On 33 measured gas-phase bond lengths, PBE0-D3(BJ) is off by a mean of 0.009 Å (0.5%), and passes the marks that were set beforehand."], "members": [{"member": "HfCl3(OMe)", "PBE0-D3(BJ)": 1.86}, {"member": "HfCl(OMe)3", "PBE0-D3(BJ)": 1.898}, {"member": "Hf(OMe)4", "PBE0-D3(BJ)": 1.916}]}]}